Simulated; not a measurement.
{"material": "monolayer MoSi₂N₄ on CuZn(110)", "family": "contacts to monolayer semiconductors", "design": {"channel": "MoSi2N4", "contact": "CuZn", "face": null}, "system": "monolayer MoSi₂N₄ on CuZn(110)", "channel": "MoSi₂N₄", "contact": "CuZn", "contact_structure": "B2", "contact_face": "(110)", "method": "One unstrained sheet on a slab of the contact, relaxed in r²SCAN+rVV10 by our DFT code, with 0.1 eV of Gaussian smearing, from a structure that the learned potential PET-MAD had chosen and relaxed. The free sheet's HSE06 band edges, with spin–orbit shifts from r²SCAN in VASP, are placed by the electrostatic potential at the sheet's innermost atoms. The values are the cells' weighted mean.", "check_against_measurements": {"summary": "Against published spectra of 18 monolayers on clean conductors (such as those of Bruix et al.), hole barriers were 0.20 eV off (root mean square, and 0.64 at worst), and the change from one channel to another 0.13 eV off, while three monolayer transistors' electron barriers (Xing et al. and Liu et al.) were 0.16 to 0.63 eV under the calculated ones. The change from one contact to another is much less sure: in those spectra it was 0.23 eV off, no better than predicting no change (0.20), and in devices, mostly of thicker flakes that were calculated as one sheet, it was 0.34 eV off against 0.42, a gain that rests on one laboratory's series, with only 5 of 14 large calculated changes measured at half their size or more. One more measured contact gave no result, as its relaxation didn't settle. A later comparison, with one spectrum each of MoSSe, WSSe, PtTe₂, phosphorene, arsenene and PbI₂ (such as that of Sakano et al.), was worse: their hole barriers were 0.38 eV off (0.73 for phosphorene), and a change of channel 0.41 eV, against 0.73 for predicting none. Beyond those, only the dichalcogenides of Mo and W, PtSe₂, InSe and GaSe were compared. The other properties, the metallic compounds and most of the other contacts weren't.", "properties": {"electron barrier": {"bar": "missed, with an error of 0.23 eV in a change of contact in spectra, against 0.20 for predicting no change, though it met the bar in devices and, over all the spectra, for a change of channel", "least_change_taken_as_resolved": "0.45 eV"}, "hole barrier": {"bar": "missed, with an error of 0.23 eV in a change of contact in spectra, against 0.20 for predicting no change, though it met the bar in devices and, over all the spectra, for a change of channel", "least_change_taken_as_resolved": "0.45 eV"}}, "failed": {"a barrier's change between two contacts, against spectra": "an error in a change of 0.23 eV, against a bar of 0.40 and 0.20 for predicting no change, though it beat that against devices"}}, "limits": "This is an ideal, clean and static contact to an undoped sheet, unlike a metal that is evaporated straight onto one. The free sheet's edges are moved rigidly, which leaves out the contact's screening of the gap and the mixing of their states. Barriers read from transistors can be far lower. Only pure Fe, Co and Ni have spin, and no charge density wave is looked for, though a contact's free top layer can relax into one. The sheet can shift one thin slab's work function by up to about 0.3 eV.", "definitions": "The electron barrier is the sheet's conduction edge less the Fermi level, and the hole barrier the Fermi level less its valence edge. The spacing is between the two facing planes of atoms. The work of separation parts the two without letting either relax.", "free_sheet": {"structure": "MoSi₂N₄ type (α₁)", "lattice_A": [2.889, 2.889], "ionisation_energy_eV": 5.873, "electron_affinity_eV": 3.496}, "values": {"electron_barrier_eV": 0.864, "hole_barrier_eV": 1.513, "work_function_of_slab_underside_eV": 4.86, "vacuum_level_change_on_adding_sheet_eV": -0.503, "rigid_work_of_separation_J_per_m2": 0.348, "spacing_between_outer_planes_A": 3.433}, "cells": [{"contact_thickness": "5 planes", "contact_strains": [0.0149, -0.0056], "area_A2": 72.3, "weight": 0.5, "values": {"electron_barrier_eV": 0.863, "hole_barrier_eV": 1.514, "work_function_of_slab_underside_eV": 4.863, "vacuum_level_change_on_adding_sheet_eV": -0.51, "rigid_work_of_separation_J_per_m2": 0.348, "spacing_between_outer_planes_A": 3.418}, "largest_force_eV_per_A": 0.018, "structure_from_learned_potential": {"cell_A": [[0.0, 5.004, 0.0], [-14.446, 0.0, 0.0], [0.0, 0.0, 32.266]], "symbols": ["Mo", "N", "Si", "N", "N", "Si", "N", "Mo", "N", "Si", "N", "N", "Si", "N", "Mo", "N", "Si", "N", "N", "Si", "N", "Mo", "N", "Si", "N", "N", "Si", "N", "Mo", "N", "Si", "N", "N", "Si", "N", "Mo", "N", "Si", "N", "N", "Si", "N", "Mo", "N", "Si", "N", "N", "Si", "N", "Mo", "N", "Si", "N", "N", "Si", "N", "Mo", "N", "Si", "N", "N", "Si", "N", "Mo", "N", "Si", "N", "N", "Si", "N", "Zn", "Zn", "Zn", "Zn", "Zn", "Zn", "Cu", "Cu", "Cu", "Cu", "Cu", "Cu", "Zn", "Zn", "Zn", "Zn", "Zn", "Zn", "Cu", "Cu", "Cu", "Cu", "Cu", "Cu", "Zn", "Zn", "Zn", "Zn", "Zn", "Zn", "Cu", "Cu", "Cu", "Cu", "Cu", "Cu", "Zn", "Zn", "Zn", "Zn", "Zn", "Zn", "Cu", "Cu", "Cu", "Cu", "Cu", "Cu", "Zn", "Zn", "Zn", "Zn", "Zn", "Zn", "Cu", "Cu", "Cu", "Cu", "Cu", "Cu"], "positions_A": [[-16.853, 2.854, 21.765], [-16.855, 4.523, 23.025], [-16.855, 4.522, 24.76], [-15.41, 3.689, 25.266], [-16.853, 4.526, 20.501], [-16.85, 4.523, 18.781], [-15.406, 3.688, 18.277], [-18.298, 5.356, 21.764], [-18.3, 7.025, 23.023], [-18.3, 7.024, 24.758], [-16.855, 6.191, 25.264], [-18.296, 7.024, 20.5], [-18.292, 7.025, 18.782], [-16.851, 6.188, 18.26], [-13.965, 2.853, 21.767], [-13.964, 4.522, 23.026], [-13.965, 4.522, 24.761], [-12.519, 3.689, 25.264], [-13.964, 4.522, 20.506], [-13.961, 4.52, 18.787], [-12.518, 3.687, 18.271], [-15.409, 5.356, 21.767], [-15.41, 7.025, 23.026], [-15.41, 7.024, 24.762], [-13.964, 6.191, 25.266], [-15.41, 7.024, 20.5], [-15.406, 7.022, 18.776], [-13.961, 6.186, 18.276], [-11.074, 2.854, 21.763], [-11.075, 4.523, 23.022], [-11.076, 4.522, 24.758], [-9.63, 3.688, 25.26], [-11.073, 4.522, 20.494], [-11.075, 4.522, 18.772], [-9.628, 3.684, 18.252], [-12.518, 5.355, 21.765], [-12.52, 7.025, 23.025], [-12.52, 7.024, 24.76], [-11.074, 6.19, 25.262], [-12.521, 7.026, 20.504], [-12.52, 7.025, 18.787], [-11.078, 6.193, 18.269], [-8.185, 2.853, 21.761], [-8.186, 4.522, 23.02], [-8.186, 4.521, 24.754], [-6.742, 3.687, 25.259], [-8.191, 4.52, 20.498], [-8.184, 4.522, 18.781], [-6.74, 3.692, 18.271], [-9.631, 5.356, 21.761], [-9.63, 7.024, 23.021], [-9.631, 7.024, 24.756], [-8.186, 6.19, 25.259], [-9.632, 7.027, 20.495], [-9.629, 7.02, 18.775], [-8.183, 6.187, 18.274], [-5.296, 2.855, 21.76], [-5.298, 4.523, 23.02], [-5.298, 4.522, 24.756], [-3.853, 3.688, 25.262], [-5.295, 4.526, 20.494], [-5.292, 4.524, 18.77], [-3.846, 3.687, 18.27], [-6.741, 5.356, 21.759], [-6.742, 7.025, 23.019], [-6.742, 7.024, 24.755], [-5.298, 6.19, 25.26], [-6.739, 7.026, 20.495], [-6.739, 7.027, 18.772], [-5.29, 6.196, 18.26], [-2.397, 3.369, 15.357], [-0.019, 0.018, 15.357], [-4.854, 1.635, 15.405], [-9.641, 3.393, 15.444], [-7.217, 0.003, 15.36], [-12.025, 1.641, 15.36], [-2.425, 0.877, 15.308], [0.005, 2.512, 15.241], [-4.8, 4.14, 15.244], [-9.616, 0.884, 15.234], [-7.242, 2.512, 15.239], [-12.074, 4.137, 15.28], [-3.612, 0.0, 13.244], [-1.204, 1.668, 13.244], [-6.019, 3.336, 13.244], [-10.835, 0.0, 13.244], [-8.427, 1.668, 13.244], [-13.243, 3.336, 13.244], [-3.612, 2.502, 13.252], [-1.204, 4.17, 13.252], [-6.019, 0.834, 13.252], [-10.835, 2.502, 13.252], [-8.427, 4.17, 13.252], [-13.243, 0.834, 13.252], [-4.816, 1.668, 11.188], [-2.408, 3.336, 11.188], [-7.223, 0.0, 11.188], [-12.039, 1.668, 11.188], [-9.631, 3.336, 11.188], [0.0, 5.004, 11.188], [-4.816, 4.17, 11.213], [-2.408, 0.834, 11.213], [-7.223, 2.502, 11.213], [-12.039, 4.17, 11.213], [-9.631, 0.834, 11.213], [0.0, 2.502, 11.213], [-6.019, 3.336, 9.169], [-3.612, 0.0, 9.169], [-8.427, 1.668, 9.169], [-13.243, 3.336, 9.169], [-10.835, 0.0, 9.169], [-1.204, 1.668, 9.169], [-6.019, 0.834, 9.129], [-3.612, 2.502, 9.129], [-8.427, 4.17, 9.129], [-13.243, 0.834, 9.129], [-10.835, 2.502, 9.129], [-1.204, 4.17, 9.129], [-7.223, 0.0, 7.0], [-4.816, 1.668, 7.0], [-9.631, 3.336, 7.0], [0.0, 0.0, 7.0], [-12.039, 1.668, 7.0], [-2.408, 3.336, 7.0], [-7.223, 2.502, 7.149], [-4.816, 4.17, 7.149], [-9.631, 0.834, 7.149], [0.0, 2.502, 7.149], [-12.039, 4.17, 7.149], [-2.408, 0.834, 7.149]]}, "structure_after_dft": {"cell_A": [[0.0, 5.004, 0.0], [-14.446, 0.0, 0.0], [0.0, 0.0, 32.266]], "symbols": ["Mo", "N", "Si", "N", "N", "Si", "N", "Mo", "N", "Si", "N", "N", "Si", "N", "Mo", "N", "Si", "N", "N", "Si", "N", "Mo", "N", "Si", "N", "N", "Si", "N", "Mo", "N", "Si", "N", "N", "Si", "N", "Mo", "N", "Si", "N", "N", "Si", "N", "Mo", "N", "Si", "N", "N", "Si", "N", "Mo", "N", "Si", "N", "N", "Si", "N", "Mo", "N", "Si", "N", "N", "Si", "N", "Mo", "N", "Si", "N", "N", "Si", "N", "Zn", "Zn", "Zn", "Zn", "Zn", "Zn", "Cu", "Cu", "Cu", "Cu", "Cu", "Cu", "Zn", "Zn", "Zn", "Zn", "Zn", "Zn", "Cu", "Cu", "Cu", "Cu", "Cu", "Cu", "Zn", "Zn", "Zn", "Zn", "Zn", "Zn", "Cu", "Cu", "Cu", "Cu", "Cu", "Cu", "Zn", "Zn", "Zn", "Zn", "Zn", "Zn", "Cu", "Cu", "Cu", "Cu", "Cu", "Cu", "Zn", "Zn", "Zn", "Zn", "Zn", "Zn", "Cu", "Cu", "Cu", "Cu", "Cu", "Cu"], "positions_A": [[-16.85, 2.858, 21.943], [-16.85, 4.526, 23.188], [-16.85, 4.526, 24.923], [-15.406, 3.692, 25.419], [-16.85, 4.526, 20.699], [-16.85, 4.527, 18.964], [-15.405, 3.692, 18.472], [-18.294, 5.36, 21.943], [-18.295, 7.028, 23.188], [-18.295, 7.028, 24.922], [-16.85, 6.194, 25.419], [-18.294, 7.028, 20.698], [-18.293, 7.029, 18.965], [-16.85, 6.194, 18.47], [-13.961, 2.858, 21.944], [-13.961, 4.526, 23.188], [-13.961, 4.526, 24.923], [-12.516, 3.692, 25.419], [-13.96, 4.526, 20.7], [-13.96, 4.525, 18.966], [-12.516, 3.692, 18.472], [-15.405, 5.36, 21.944], [-15.405, 7.028, 23.188], [-15.406, 7.028, 24.923], [-13.961, 6.194, 25.419], [-15.405, 7.028, 20.698], [-15.405, 7.028, 18.963], [-13.96, 6.193, 18.472], [-11.071, 2.858, 21.943], [-11.071, 4.526, 23.188], [-11.072, 4.526, 24.923], [-9.627, 3.692, 25.419], [-11.07, 4.526, 20.697], [-11.072, 4.526, 18.962], [-9.626, 3.691, 18.467], [-12.516, 5.36, 21.943], [-12.516, 7.028, 23.188], [-12.516, 7.028, 24.923], [-11.072, 6.194, 25.419], [-12.516, 7.028, 20.699], [-12.516, 7.029, 18.966], [-11.072, 6.195, 18.471], [-8.182, 2.857, 21.943], [-8.182, 4.526, 23.187], [-8.182, 4.526, 24.922], [-6.738, 3.691, 25.418], [-8.183, 4.525, 20.698], [-8.182, 4.526, 18.965], [-6.738, 3.693, 18.472], [-9.627, 5.36, 21.943], [-9.627, 7.028, 23.188], [-9.627, 7.028, 24.922], [-8.182, 6.194, 25.418], [-9.627, 7.029, 20.698], [-9.626, 7.027, 18.963], [-8.181, 6.193, 18.473], [-5.293, 2.858, 21.942], [-5.293, 4.526, 23.187], [-5.293, 4.526, 24.922], [-3.849, 3.692, 25.419], [-5.292, 4.527, 20.697], [-5.292, 4.526, 18.962], [-3.847, 3.692, 18.472], [-6.737, 5.36, 21.942], [-6.738, 7.028, 23.187], [-6.738, 7.028, 24.922], [-5.293, 6.194, 25.418], [-6.737, 7.028, 20.697], [-6.737, 7.029, 18.963], [-5.291, 6.196, 18.468], [-2.401, 3.342, 15.114], [-0.004, 0.005, 15.113], [-4.826, 1.654, 15.126], [-9.633, 3.346, 15.136], [-7.217, -0.0, 15.113], [-12.03, 1.658, 15.114], [-2.41, 0.843, 14.999], [0.007, 2.505, 14.983], [-4.808, 4.157, 14.982], [-9.623, 0.841, 14.982], [-7.228, 2.504, 14.982], [-12.048, 4.159, 14.99], [-3.612, 0.0, 12.988], [-1.204, 1.668, 12.988], [-6.019, 3.336, 12.988], [-10.835, 0.0, 12.988], [-8.427, 1.668, 12.988], [-13.243, 3.336, 12.988], [-3.612, 2.502, 13.0], [-1.204, 4.17, 13.0], [-6.019, 0.834, 13.0], [-10.835, 2.502, 13.0], [-8.427, 4.17, 13.0], [-13.243, 0.834, 13.0], [-4.816, 1.668, 10.942], [-2.408, 3.336, 10.942], [-7.223, 0.0, 10.942], [-12.039, 1.668, 10.942], [-9.631, 3.336, 10.942], [0.0, 5.004, 10.942], [-4.816, 4.17, 10.956], [-2.408, 0.834, 10.956], [-7.223, 2.502, 10.956], [-12.039, 4.17, 10.956], [-9.631, 0.834, 10.956], [0.0, 2.502, 10.956], [-6.019, 3.336, 8.922], [-3.612, 0.0, 8.922], [-8.427, 1.668, 8.922], [-13.243, 3.336, 8.922], [-10.835, 0.0, 8.922], [-1.204, 1.668, 8.922], [-6.019, 0.834, 8.882], [-3.612, 2.502, 8.882], [-8.427, 4.17, 8.882], [-13.243, 0.834, 8.882], [-10.835, 2.502, 8.882], [-1.204, 4.17, 8.882], [-7.223, 0.0, 6.763], [-4.816, 1.668, 6.763], [-9.631, 3.336, 6.763], [0.0, 0.0, 6.763], [-12.039, 1.668, 6.763], [-2.408, 3.336, 6.763], [-7.223, 2.502, 6.926], [-4.816, 4.17, 6.926], [-9.631, 0.834, 6.926], [0.0, 2.502, 6.926], [-12.039, 4.17, 6.926], [-2.408, 0.834, 6.926]]}}, {"contact_thickness": "6 planes", "contact_strains": [0.0149, -0.0056], "area_A2": 72.3, "weight": 0.5, "values": {"electron_barrier_eV": 0.866, "hole_barrier_eV": 1.511, "work_function_of_slab_underside_eV": 4.856, "vacuum_level_change_on_adding_sheet_eV": -0.496, "rigid_work_of_separation_J_per_m2": 0.347, "spacing_between_outer_planes_A": 3.448}, "largest_force_eV_per_A": 0.019, "structure_from_learned_potential": {"cell_A": [[0.0, 5.004, 0.0], [-14.446, 0.0, 0.0], [0.0, 0.0, 34.464]], "symbols": ["Mo", "N", "Si", "N", "N", "Si", "N", "Mo", "N", "Si", "N", "N", "Si", "N", "Mo", "N", "Si", "N", "N", "Si", "N", "Mo", "N", "Si", "N", "N", "Si", "N", "Mo", "N", "Si", "N", "N", "Si", "N", "Mo", "N", "Si", "N", "N", "Si", "N", "Mo", "N", "Si", "N", "N", "Si", "N", "Mo", "N", "Si", "N", "N", "Si", "N", "Mo", "N", "Si", "N", "N", "Si", "N", "Mo", "N", "Si", "N", "N", "Si", "N", "Zn", "Zn", "Zn", "Zn", "Zn", "Zn", "Cu", "Cu", "Cu", "Cu", "Cu", "Cu", "Zn", "Zn", "Zn", "Zn", "Zn", "Zn", "Cu", "Cu", "Cu", "Cu", "Cu", "Cu", "Zn", "Zn", "Zn", "Zn", "Zn", "Zn", "Cu", "Cu", "Cu", "Cu", "Cu", "Cu", "Zn", "Zn", "Zn", "Zn", "Zn", "Zn", "Cu", "Cu", "Cu", "Cu", "Cu", "Cu", "Zn", "Zn", "Zn", "Zn", "Zn", "Zn", "Cu", "Cu", "Cu", "Cu", "Cu", "Cu", "Zn", "Zn", "Zn", "Zn", "Zn", "Zn", "Cu", "Cu", "Cu", "Cu", "Cu", "Cu"], "positions_A": [[-12.136, 0.496, 23.966], [-12.138, 2.166, 25.226], [-12.139, 2.166, 26.96], [-10.693, 1.332, 27.463], [-12.138, 2.166, 22.707], [-12.136, 2.165, 20.992], [-10.696, 1.329, 20.472], [-13.583, 3.0, 23.967], [-13.584, 4.669, 25.225], [-13.584, 4.669, 26.96], [-12.139, 3.835, 27.464], [-13.581, 4.668, 22.704], [-13.576, 4.667, 20.986], [-12.137, 3.829, 20.471], [-9.249, 0.495, 23.962], [-9.248, 2.164, 25.22], [-9.249, 2.165, 26.956], [-7.803, 1.331, 27.457], [-9.25, 2.166, 22.696], [-9.248, 2.157, 20.976], [-7.802, 1.324, 20.469], [-10.692, 2.999, 23.964], [-10.693, 4.668, 25.223], [-10.694, 4.668, 26.958], [-9.248, 3.834, 27.46], [-10.691, 4.666, 22.696], [-10.695, 4.664, 20.974], [-9.25, 3.824, 20.451], [-6.359, 0.496, 23.954], [-6.359, 2.165, 25.214], [-6.36, 2.164, 26.95], [-4.916, 1.33, 27.455], [-6.356, 2.164, 22.687], [-6.36, 2.167, 20.966], [-4.909, 1.339, 20.434], [-7.803, 2.996, 23.958], [-7.803, 4.666, 25.217], [-7.805, 4.666, 26.953], [-6.359, 3.832, 27.456], [-7.811, 4.663, 22.697], [-7.805, 4.663, 20.983], [-6.362, 3.837, 20.463], [-3.47, 0.497, 23.957], [-3.473, 2.166, 25.216], [-3.472, 2.165, 26.952], [-2.028, 1.332, 27.46], [-3.473, 2.165, 22.692], [-3.462, 2.167, 20.975], [-2.019, 1.334, 20.467], [-4.915, 3.0, 23.954], [-4.916, 4.668, 25.214], [-4.916, 4.666, 26.95], [-3.472, 3.834, 27.457], [-4.913, 4.674, 22.682], [-4.911, 4.668, 20.959], [-3.459, 3.834, 20.461], [-0.58, 0.498, 23.963], [-0.584, 2.167, 25.223], [-0.583, 2.166, 26.958], [0.862, 1.333, 27.464], [-0.579, 2.169, 22.697], [-0.575, 2.167, 20.973], [0.871, 1.329, 20.475], [-2.025, 3.0, 23.959], [-2.028, 4.669, 25.22], [-2.028, 4.668, 26.955], [-0.583, 3.835, 27.462], [-2.024, 4.67, 22.697], [-2.019, 4.672, 20.977], [-0.574, 3.839, 20.467], [-2.429, 3.359, 17.621], [-0.001, -0.014, 17.609], [-4.818, 1.63, 17.693], [-9.606, 3.381, 17.666], [-7.222, 0.012, 17.6], [-12.044, 1.649, 17.598], [-2.392, 0.858, 17.321], [-0.015, 2.492, 17.294], [-4.828, 4.141, 17.292], [-9.636, 0.872, 17.296], [-7.21, 2.506, 17.295], [-12.038, 4.147, 17.348], [-3.612, 0.0, 15.272], [-1.204, 1.668, 15.272], [-6.019, 3.336, 15.272], [-10.835, 0.0, 15.272], [-8.427, 1.668, 15.272], [-13.243, 3.336, 15.272], [-3.612, 2.502, 15.538], [-1.204, 4.17, 15.538], [-6.019, 0.834, 15.538], [-10.835, 2.502, 15.538], [-8.427, 4.17, 15.538], [-13.243, 0.834, 15.538], [-4.816, 1.668, 13.443], [-2.408, 3.336, 13.443], [-7.223, 0.0, 13.443], [-12.039, 1.668, 13.443], [-9.631, 3.336, 13.443], [0.0, 5.004, 13.443], [-4.816, 4.17, 13.205], [-2.408, 0.834, 13.205], [-7.223, 2.502, 13.205], [-12.039, 4.17, 13.205], [-9.631, 0.834, 13.205], [0.0, 2.502, 13.205], [-6.019, 3.336, 11.163], [-3.612, 0.0, 11.163], [-8.427, 1.668, 11.163], [-13.243, 3.336, 11.163], [-10.835, 0.0, 11.163], [-1.204, 1.668, 11.163], [-6.019, 0.834, 11.385], [-3.612, 2.502, 11.385], [-8.427, 4.17, 11.385], [-13.243, 0.834, 11.385], [-10.835, 2.502, 11.385], [-1.204, 4.17, 11.385], [-7.223, 0.0, 9.301], [-4.816, 1.668, 9.301], [-9.631, 3.336, 9.301], [0.0, 0.0, 9.301], [-12.039, 1.668, 9.301], [-2.408, 3.336, 9.301], [-7.223, 2.502, 9.1], [-4.816, 4.17, 9.1], [-9.631, 0.834, 9.1], [0.0, 2.502, 9.1], [-12.039, 4.17, 9.1], [-2.408, 0.834, 9.1], [-8.427, 1.668, 7.0], [-6.019, 3.336, 7.0], [-10.835, 0.0, 7.0], [-1.204, 1.668, 7.0], [-13.243, 3.336, 7.0], [-3.612, 5.004, 7.0], [-8.427, 4.17, 7.257], [-6.019, 0.834, 7.257], [-10.835, 2.502, 7.257], [-1.204, 4.17, 7.257], [-13.243, 0.834, 7.257], [-3.612, 2.502, 7.257]]}, "structure_after_dft": {"cell_A": [[0.0, 5.004, 0.0], [-14.446, 0.0, 0.0], [0.0, 0.0, 34.464]], "symbols": ["Mo", "N", "Si", "N", "N", "Si", "N", "Mo", "N", "Si", "N", "N", "Si", "N", "Mo", "N", "Si", "N", "N", "Si", "N", "Mo", "N", "Si", "N", "N", "Si", "N", "Mo", "N", "Si", "N", "N", "Si", "N", "Mo", "N", "Si", "N", "N", "Si", "N", "Mo", "N", "Si", "N", "N", "Si", "N", "Mo", "N", "Si", "N", "N", "Si", "N", "Mo", "N", "Si", "N", "N", "Si", "N", "Mo", "N", "Si", "N", "N", "Si", "N", "Zn", "Zn", "Zn", "Zn", "Zn", "Zn", "Cu", "Cu", "Cu", "Cu", "Cu", "Cu", "Zn", "Zn", "Zn", "Zn", "Zn", "Zn", "Cu", "Cu", "Cu", "Cu", "Cu", "Cu", "Zn", "Zn", "Zn", "Zn", "Zn", "Zn", "Cu", "Cu", "Cu", "Cu", "Cu", "Cu", "Zn", "Zn", "Zn", "Zn", "Zn", "Zn", "Cu", "Cu", "Cu", "Cu", "Cu", "Cu", "Zn", "Zn", "Zn", "Zn", "Zn", "Zn", "Cu", "Cu", "Cu", "Cu", "Cu", "Cu", "Zn", "Zn", "Zn", "Zn", "Zn", "Zn", "Cu", "Cu", "Cu", "Cu", "Cu", "Cu"], "positions_A": [[-12.13, 0.506, 24.149], [-12.131, 2.174, 25.394], [-12.131, 2.174, 27.128], [-10.686, 1.34, 27.624], [-12.131, 2.174, 22.906], [-12.131, 2.174, 21.172], [-10.687, 1.34, 20.678], [-13.576, 3.008, 24.149], [-13.575, 4.676, 25.394], [-13.576, 4.677, 27.128], [-12.131, 3.843, 27.624], [-13.575, 4.676, 22.905], [-13.574, 4.676, 21.172], [-12.131, 3.842, 20.678], [-9.242, 0.506, 24.148], [-9.241, 2.174, 25.393], [-9.241, 2.174, 27.127], [-7.796, 1.34, 27.623], [-9.242, 2.174, 22.904], [-9.242, 2.172, 21.169], [-7.796, 1.339, 20.677], [-10.686, 3.008, 24.149], [-10.686, 4.676, 25.393], [-10.686, 4.676, 27.128], [-9.241, 3.842, 27.623], [-10.686, 4.676, 22.904], [-10.687, 4.676, 21.169], [-9.242, 3.84, 20.674], [-6.352, 0.506, 24.147], [-6.352, 2.174, 25.391], [-6.352, 2.174, 27.126], [-4.908, 1.34, 27.622], [-6.352, 2.174, 22.902], [-6.353, 2.175, 21.168], [-4.907, 1.342, 20.67], [-7.797, 3.008, 24.148], [-7.797, 4.676, 25.392], [-7.797, 4.676, 27.126], [-6.352, 3.842, 27.622], [-7.798, 4.676, 22.904], [-7.797, 4.676, 21.171], [-6.353, 3.843, 20.676], [-3.463, 0.506, 24.147], [-3.463, 2.174, 25.392], [-3.463, 2.174, 27.126], [-2.019, 1.34, 27.623], [-3.463, 2.174, 22.903], [-3.462, 2.174, 21.169], [-2.018, 1.34, 20.677], [-4.908, 3.009, 24.147], [-4.908, 4.676, 25.391], [-4.908, 4.676, 27.126], [-3.463, 3.842, 27.622], [-4.907, 4.677, 22.901], [-4.907, 4.676, 21.166], [-3.461, 3.842, 20.675], [-0.574, 0.506, 24.149], [-0.574, 2.174, 25.393], [-0.574, 2.174, 27.128], [0.871, 1.34, 27.624], [-0.573, 2.174, 22.904], [-0.573, 2.174, 21.168], [0.872, 1.34, 20.678], [-2.018, 3.008, 24.148], [-2.018, 4.676, 25.392], [-2.018, 4.676, 27.127], [-0.574, 3.842, 27.624], [-2.018, 4.676, 22.904], [-2.018, 4.677, 21.17], [-0.573, 3.843, 20.677], [-2.411, 3.344, 17.315], [-0.001, -0.004, 17.313], [-4.817, 1.656, 17.332], [-9.626, 3.348, 17.326], [-7.222, 0.002, 17.311], [-12.038, 1.662, 17.311], [-2.403, 0.843, 17.145], [-0.001, 2.5, 17.136], [-4.818, 4.16, 17.134], [-9.631, 0.844, 17.138], [-7.222, 2.502, 17.136], [-12.039, 4.164, 17.144], [-3.612, 0.0, 15.134], [-1.204, 1.668, 15.134], [-6.019, 3.336, 15.134], [-10.835, 0.0, 15.134], [-8.427, 1.668, 15.134], [-13.243, 3.336, 15.134], [-3.612, 2.502, 15.22], [-1.204, 4.17, 15.22], [-6.019, 0.834, 15.22], [-10.835, 2.502, 15.22], [-8.427, 4.17, 15.22], [-13.243, 0.834, 15.22], [-4.816, 1.668, 13.167], [-2.408, 3.336, 13.167], [-7.223, 0.0, 13.167], [-12.039, 1.668, 13.167], [-9.631, 3.336, 13.167], [0.0, 5.004, 13.167], [-4.816, 4.17, 13.081], [-2.408, 0.834, 13.081], [-7.223, 2.502, 13.081], [-12.039, 4.17, 13.081], [-9.631, 0.834, 13.081], [0.0, 2.502, 13.081], [-6.019, 3.336, 11.03], [-3.612, 0.0, 11.03], [-8.427, 1.668, 11.03], [-13.243, 3.336, 11.03], [-10.835, 0.0, 11.03], [-1.204, 1.668, 11.03], [-6.019, 0.834, 11.12], [-3.612, 2.502, 11.12], [-8.427, 4.17, 11.12], [-13.243, 0.834, 11.12], [-10.835, 2.502, 11.12], [-1.204, 4.17, 11.12], [-7.223, 0.0, 9.068], [-4.816, 1.668, 9.068], [-9.631, 3.336, 9.068], [0.0, 0.0, 9.068], [-12.039, 1.668, 9.068], [-2.408, 3.336, 9.068], [-7.223, 2.502, 8.973], [-4.816, 4.17, 8.973], [-9.631, 0.834, 8.973], [0.0, 2.502, 8.973], [-12.039, 4.17, 8.973], [-2.408, 0.834, 8.973], [-8.427, 1.668, 6.873], [-6.019, 3.336, 6.873], [-10.835, 0.0, 6.873], [-1.204, 1.668, 6.873], [-13.243, 3.336, 6.873], [-3.612, 5.004, 6.873], [-8.427, 4.17, 7.067], [-6.019, 0.834, 7.067], [-10.835, 2.502, 7.067], [-1.204, 4.17, 7.067], [-13.243, 0.834, 7.067], [-3.612, 2.502, 7.067]]}}], "run_times": ["starting structure from the learned potential PET-MAD, 2 runs (130 to 142 atoms): 96 to 121 s each on 16 vCPUs (Intel Xeon).", "r²SCAN+rVV10 relaxation in our DFT code, 2 runs (130 to 142 atoms): 878 to 1,391 s each on 60 vCPUs (AMD EPYC, Intel Xeon).", "r²SCAN+rVV10 single point in our DFT code, 2 runs (130 to 142 atoms): 293 to 323 s each on 60 vCPUs (AMD EPYC).", "r²SCAN+rVV10 single points on the whole and its two parts in our DFT code, 2 runs (130 to 142 atoms): 292 to 305 s each on 60 vCPUs (AMD EPYC, Intel Xeon)."]}